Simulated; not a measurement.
{"formula": "C5H5AgClN3O3", "space_group": "P2_12_12", "property": "band gap", "method": {"name": "HSE06, without phonons or spin–orbit coupling, but for the values that name the coupling", "program": "dft", "known_error": "In our tests on 80 compounds of Cu or Ag, HSE06 missed the measured gap by 0.35 eV on average, and was usually too narrow."}, "notes": ["HSE06's band edges were sought on its k-mesh, at points where the ground state's bands lie at or near their edges, and where its own levels pointed to a narrower gap. So a place that symmetry doesn't fix is usually taken from those bands, and is only rough.", "Coordinates of k are in the reciprocal axes of the conventional cell."], "structure": {"cell": {"a": 7.677, "b": 13.062, "c": 8.171}, "sites": [["Ag", "4c", 0.1007, 0.2337, 0.2965], ["C", "4c", 0.085, 0.6528, 0.009], ["C", "4c", 0.1618, 0.5817, 0.2548], ["C", "4c", 0.1869, 0.5847, 0.9178], ["C", "4c", 0.2238, 0.0101, 0.9927], ["C", "4c", 0.2357, 0.0094, 0.8235], ["O", "4c", 0.1268, 0.3969, 0.5315], ["O", "4c", 0.1245, 0.9058, 0.3423], ["O", "4c", 0.1791, 0.7773, 0.5021], ["N", "4c", 0.0718, 0.6521, 0.1702], ["N", "4c", 0.2061, 0.5954, 0.7494], ["N", "4c", 0.2272, 0.86, 0.4376], ["H", "4c", 0.0949, 0.6162, 0.6902], ["H", "4c", 0.1461, 0.5834, 0.3861], ["H", "4c", 0.1465, 0.9537, 0.0575], ["H", "4c", 0.1678, 0.9517, 0.7526], ["H", "4c", 0.2599, 0.5314, 0.698], ["Cl", "4c", 0.0298, 0.2536, 0.9042]], "relaxed_in": "r²SCAN+rVV10", "starting_structure": "a measured one from the Crystallography Open Database"}, "values": {"band_gap_eV": 3.72, "gap_type": "indirect, but nearly direct", "valence_top_at": "zone-boundary point k = (0, 0, 0.5)", "conduction_bottom_at": "zone-boundary point k = (0.5, 0, 0)", "least_direct_gap_eV": 3.75, "least_direct_gap_at": "near k = (0.42, 0, 0.5)", "band_gap_with_spin_orbit_eV": 3.7}, "ground_state": {"method": "r²SCAN+rVV10", "program": "dft", "energy_above_hull_meV_per_atom": 459, "band_gap_eV": 2.7, "magnetic_order": "none"}, "notes_on_the_results": {"notes": ["The gap with spin–orbit coupling is HSE06's, less the 0.02 eV that the coupling takes from the gap in r²SCAN on this structure.", "The remaining notes are on the crystal's structure and ground state.", "Its volume ends 5% smaller than in the measured structure from which it began. The calculation leaves out thermal and zero-point expansion."]}, "run_times": {"this_property": ["HSE06 single point with band energies (72 atoms, 8 k-points, bands at 5 k-points): 59 s on 32 vCPUs (AMD EPYC).", "r²SCAN single point, 2 runs (72 atoms): 15 s (18 k-points) and 33 s (75 k-points) on 16 vCPUs (AMD EPYC).", "r²SCAN single point with band energies, 3 runs (72 atoms, 18 k-points): from 19 s (bands at 7 k-points) to 28 s (bands at 20 k-points) on 16 vCPUs (AMD EPYC), summing to 75 s.", "r²SCAN+SOC single point with band energies (72 atoms, 18 k-points, with a search for the band edges over many further k-points): 6.5 min on 16 vCPUs (AMD EPYC).", "Together these used 2.8 vCPU-hours.", "Of these, the runs added for a study of the band edges with spin–orbit coupling (methods run: r²SCAN, r²SCAN+SOC) used 2.3 vCPU-hours.", "A calculation may also rest on runs that weren't added for it."]}}